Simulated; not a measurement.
{"formula": "Ag4GaAl3", "space_group": "C2/m", "property": "Bader charges", "method": {"name": "r²SCAN, with Bader's analysis of the density", "program": "our DFT code", "known_error": "In our tests on over 100 crystals, our DFT code's and VASP's mean charges of an element differed by 0.01 e in the median, and by about 0.3 e at most, in perchlorates, where our DFT code's match a calculation with all the electrons."}, "notes": ["Sites are numbered by element in the order of the structure's list, and are given only where an element's atoms differ by 0.05 e or more.", "A Bader charge is not an oxidation state: in a salt it's usually smaller, and in an alloy it also counts how the atoms share the space.", "Our own script averages the atoms' charges, and gives any maximum of the density on a bond between two like atoms of a non-metal or metalloid to those atoms.", "Electrons between the atoms, as in an electride, count as an atom's unless the density has a maximum there."], "values": {"mean_charges_e": {"Ag": -0.57, "Ga": -0.07, "Al": 0.78}, "charges_of_unlike_sites_e": {"Ag1": -0.41, "Ag2": -0.73, "Al1": 0.71, "Al2": 0.82}, "mean_basin_volumes_Å3": {"Ag": 19.3, "Ga": 16.9, "Al": 12.8}}, "structure": {"cell": {"a": 9.062, "b": 2.953, "c": 10.074, "beta": 100.52}, "sites": [["Ag", "4i", 0.2444, 0, 0.8725], ["Ag", "4i", 0.2513, 0, 0.3752], ["Ga", "2a", 0, 0, 0], ["Al", "2c", 0, 0, 0.5], ["Al", "4i", 0.4965, 0, 0.748]], "relaxed_in": "r²SCAN", "starting_structure": "a calculated one from the Alexandria database"}, "ground_state": {"method": "r²SCAN", "program": "our DFT code", "energy_above_hull_meV_per_atom": 46, "magnetic_order": "none"}, "run_times": {"this_property": ["Our DFT code, r²SCAN single point with Bader charges (8 atoms, 768 k-points): 16 s on 16 vCPUs (AMD EPYC)."]}}